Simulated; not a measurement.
{"formula": "Dy3GaO6", "space_group": "Cmc2_1", "property": "second-order optical susceptibility", "method": {"name": "r²SCAN perturbation theory to third order, for the electrons at low frequency with the ions held", "program": "Our DFT code, with our own scripts for the figures over directions", "known_error": "In our tests on 17 crystals with gaps over 1.5 eV in r²SCAN, a main entry was typically 15% from the one measured with infrared light and at worst 3 times it, in NaNO₂, and small entries were far rougher."}, "notes": ["The response has local fields but no excitons, and keeps r²SCAN's own gap, which is about 4.3 eV on its k-mesh, though a mesh can miss the band edges.", "d is half of χ⁽²⁾, in Voigt's notation with x, y and z along a, b and c. Symmetry, and Kleinman's at low frequency, gives the entries that aren't listed, and all change sign in the inverted crystal.", "A powder's d is Kurtz and Perry's root mean square over orientations, which ignores phase matching. The largest d is a size, without its sign.", "The tests that give the known error had no compound of Dy.", "The remaining notes are on the crystal's structure and ground state.", "Dy is calculated as trivalent, with its 4f electrons held in the core, so their moment and levels are left out. Its PAW file is pslibrary's, regenerated with an added f projector that was set by agreement with VASP.", "The gap in r²SCAN is usually too narrow, but the 4f levels that are left out, above all Pr's and Tb's, can really lie inside a wide gap, and make the real one narrower still."], "structure": {"cell": {"a": 8.828, "b": 11.065, "c": 5.399}, "sites": [["Dy", "4a", 0, 0.1023, 0], ["Dy", "8b", 0.1929, 0.3948, 0.0479], ["Ga", "4a", 0, 0.3069, 0.5787], ["O", "4a", 0, 0.284, 0.2423], ["O", "4a", 0, 0.4611, 0.7208], ["O", "8b", 0.1603, 0.0163, 0.2748], ["O", "8b", 0.158, 0.2365, 0.7567]], "relaxed_in": "r²SCAN", "starting_structure": "a measured one from the Crystallography Open Database"}, "values": {"powder_d_pm_per_V": 1.01, "largest_d_with_pump_and_harmonic_polarised_alike_pm_per_V": 1.77, "light_polarised_for_that_d": "along c", "d_pm_per_V": {"d33": -1.77, "d31": 1.07, "d32": 0.82}, "refractive_indices_for_light_polarised": {"along a": 1.961, "along b": 1.957, "along c": 1.995}, "miller_ratio_pm_per_V": 0.042}, "ground_state": {"method": "r²SCAN", "program": "our DFT code", "energy_above_hull_meV_per_atom": 0, "magnetic_order_without_4f_moments": "none"}, "notes_on_the_results": {"notes": ["Miller's ratio is the powder's d over the cube of the mean linear susceptibility. The run bounds its own numerical error at 0.04 pm/V in an entry of d."]}, "run_times": {"this_property": ["Our DFT code, r²SCAN DFPT Raman tensors and χ⁽²⁾ with their ground state (20 atoms, 3×3×3 k-mesh, 96-point k-mesh for the field's response in a reduced basis): 12 min on 16 vCPUs (AMD EPYC)."]}}